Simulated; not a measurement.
{"formula": "MgMoO4", "space_group": "P2/c", "property": "core-level shift in X-ray photoemission", "of": {"line": "Mg 2p", "reference": "magnesium, in space group 194"}, "method": {"name": "r²SCAN without spin–orbit coupling, with a core electron taken out of one atom in a supercell of 48 atoms, and the valence electrons relaxed (ΔSCF). Our own script subtracts the reference crystal's result", "program": "VASP 6.6.1, with our DFT code and pydefect 0.10.1 for a charged supercell's images", "known_error": "In our tests on 16 lines of oxides with a gap, 11 shifts were 0.4 to 1.5 eV above the measured ones, by 1.1 on average, and the others, which were Ti's and those of the narrow-gap Bi₂O₂Se, were up to 0.8 below them."}, "notes": ["The hole leaves the supercell charged. The screening part includes a correction of +0.58 eV for its periodic images, with the electrons' permittivity of 4.0 to 5.1 that our DFT code gives in r²SCAN.", "Where Mg is bonded to oxygen or fluorine, as here, its line is less sure than usual. In our tests on oxides, a second code's shifts differed from VASP's by 0.3 to 0.5 eV.", "Counted from the valence band's top, as the known error's measurements of such crystals are too, a shift tells as much of that top as of the atom's charge. Counted from the Fermi level, as most spectra are, the line would lie higher by up to that top's real distance from the conduction band. The top is r²SCAN's, whose error differs between kinds of state, so a small shift between two crystals with unlike tops may be the functional's.", "A positive shift is a higher binding energy than the reference's. The initial-state part is from the level's depth in the ground state, and the screening part is positive where the hole is screened less well than in the reference. Satellites, vibrations and surfaces are left out.", "The level's depth is from the crystal's own cell, and the screening part from two runs of the supercell with the same settings, with the hole and without. There the hole's atom is a species of its own, and the others may have softer PAW files.", "The reference was calculated at its measured structure.", "The remaining notes are on the crystal's structure and ground state.", "The gap in r²SCAN is typically 20 to 30% too narrow, by our tests."], "caution": "The crystal's structure or ground state is in some doubt; see the notes after the results.", "structure": {"cell": {"a": 4.691, "b": 5.701, "c": 4.884, "beta": 89.98}, "sites": [["Mg", "2e", 0, 0.177, 0.25], ["Mo", "2f", 0.5, 0.6895, 0.25], ["O", "4g", 0.2438, 0.1217, 0.5975], ["O", "4g", 0.2836, 0.3931, 0.0591]], "relaxed_in": "r²SCAN", "starting_structure": "a calculated one from the Materials Cloud three-dimensional crystals database, as copied in the data set Massive Atomic Diversity"}, "values": {"binding_energy_from_the_valence_band_top_eV": 47.88, "binding_energy_shift_eV": -1.62, "initial_state_part_eV": -3.69, "screening_part_eV": 2.07, "counted_from": "the valence band's top", "reference_counted_from": "the Fermi level"}, "ground_state": {"method": "r²SCAN", "program": "our DFT code", "energy_above_hull_meV_per_atom": 6, "magnetic_order": "none"}, "notes_on_the_results": {"notes": ["The remaining notes are on the crystal's structure and ground state.", "The crystal lies 6 meV per atom above another structure of this formula, a measured one (COD 2300504) in space group C2/m."]}, "run_times": {"this_property": ["Our DFT code, r²SCAN DFPT permittivity and Born charges with their ground state (12 atoms, 150 k-points, further k-points of its own for the field's response): 9 s on 16 vCPUs (AMD EPYC).", "pydefect, image-charge correction: 1 s on 4 vCPUs (AMD EPYC).", "Its runs, timed or not, include those on its reference."]}}